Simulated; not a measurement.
{"formula": "KMn(CO3)F", "space_group": "P-6c2", "property": "refractive index and optical absorption", "method": {"name": "r²SCAN+U by independent particles, moved to HSE06's gap, without excitons, local fields, phonons or spin–orbit coupling", "program": "dft", "known_error": "We have no test on magnets, and in our tests on 54 other crystals with direct gaps over 1.2 eV, it missed the refractive index measured below the gap by 3% on average."}, "notes": ["In a magnet one shift for all transitions is crude, and those within an ion's own shell, which colour many such crystals, are missing.", "The onsets share the error of HSE06's gap. We have no test on such salts of divalent manganese, and in our tests on ten ionic halides without moments, to which it gave 4 to 6 eV, HSE06 was 1.1 to 2.6 eV narrower than the measured band gap.", "The remaining notes are on the crystal's structure and ground state.", "In our tests on oxides of divalent Mn or Ni, the gap in r²SCAN with a U was mostly too narrow, by up to 1.8 eV.", "r²SCAN+U can choose the wrong magnetic order, or give one to a crystal that really has none."], "structure": {"cell": {"a": 5.118, "c": 8.456}, "sites": [["K", "2a", 0, 0, 0], ["Mn", "2d", "1/3", "2/3", 0.25], ["C", "2f", "2/3", "1/3", 0.25], ["O", "6k", 0.3949, 0.1094, 0.25], ["F", "2c", "1/3", "2/3", 0]], "relaxed_in": "r²SCAN+U (U = 1.7 eV on Mn)", "starting_structure": "a calculated one from the Open Quantum Materials Database"}, "values": {"refractive_index_at_long_wavelengths": 1.57, "electronic_permittivity": 2.45, "refractive_index_at_589_nm": 1.58, "refractive_index_at_589_nm_by_polarisation": {"across c": 1.62, "along c": 1.5}, "birefringence_at_long_wavelengths": 0.113, "birefringence_at_589_nm": 0.119, "abbe_number": 61, "onset_of_direct_absorption_at_1_per_μm_eV": 6.23, "onset_above_band_gap_eV": 0.92, "onset_of_direct_absorption_at_10_per_μm_eV": 7.25, "direct_absorption_at_589_nm_per_μm": 0, "efficiency_of_an_ideal_solar_cell_0.5_μm_thick_by_direct_absorption_percent": 0.0}, "ground_state": {"method": "r²SCAN+U", "program": "dft", "energy_above_hull_meV_per_atom": 0, "magnetic_order": "antiferromagnetic"}, "notes_on_the_results": {"notes": ["Every transition is moved up by 1.13 eV, which makes the least direct gap 5.44 eV, as in HSE06. The band gap in HSE06 is 5.31 eV, and without phonons nothing is absorbed between the two.", "The transition across r²SCAN+U's least direct gap is forbidden or nearly so: its Kane energy 2|p|²/m is under 0.01 eV. The first transition at that point whose mean Kane energy is 1 eV or more lies 2.97 eV higher.", "Direct absorption that is under 1 per μm, but can still matter in a thick piece, begins at the least direct gap of 5.44 eV.", "Some polarisation reaches 1 per μm at 6.16 eV, and at 6.25 eV all of them do, a spread of 0.08 eV. By axis, it is first reached at 6.24 eV across c and 6.16 eV along c.", "Up to 12 eV, the mean ε₂, smoothed, has peaks of 1.3 at 7.7 eV, 3.1 at 8.5 eV and 3.0 at 9.6 eV."]}, "run_times": {"this_property": ["HSE06 single point (28 atoms, 16 k-points, spin-polarised): 40 s on 16 vCPUs (AMD EPYC).", "r²SCAN+U single point with independent-particle optics, 2 runs (28 atoms, 160 k-points, spin-polarised): 51 s (1 k-point for the optics, 68 empty bands) and 32 min (103 empty bands) on 16 vCPUs (AMD EPYC).", "Together these used 8.9 vCPU-hours."]}}